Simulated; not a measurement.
{"fragment": "SiH2N(CH3)2", "formula": "SiC2H8N", "face": "NiSi(010)", "about": "Part of a network of reactions for the thermal atomic layer deposition of NiSi on itself. The slab was cut from the crystal at rev-vdW-DF2's lattice (a = 5.156, b = 3.364, c = 5.600 Å), and is 6.7 Å thick, with its lowest 40% of atoms held and Ni and Si outermost. In rev-vdW-DF2 its surface energy is 16% above that of the lowest face that was tried, (111), at chemical potentials midway between those of the film's equilibria with its two neighbouring solids. In rev-vdW-DF2's tests of this slab with Cl, CO and an adatom, a finer k-mesh than the energies' moved an energy of adsorption by up to 0.01 eV (0.9%), a wider cell (where the site was the same) by 0.05 eV (3.9%), and more held layers by 0.03 eV (2.3%), where the percentages are of those energies' mean size. Large adsorbates in the wide cell also shift the top atoms sideways, by up to 0.5 Å, which those tests don't cover. ", "method": "Plane-wave PAW DFT. rev-vdW-DF2 made the structures and vibrations, from starts that learned potentials proposed, and r²SCAN+rVV10, optB88-vdW and RPBE are single points on those structures. optB88-vdW is close kin to rev-vdW-DF2, so their agreement shows little, and RPBE has no dispersion, so it binds large fragments too weakly. A star marks what is adsorbed. Each fragment is alone in its cell on a clean face, where a film that grows is crowded and rough. Energies are electronic, with no zero-point energy unless they say so. The slab is Ni40Si40, with its lowest 32 atoms held, in a cell of 1.16 nm² by 22.5 Å, with a dipole correction. Its k-mesh is 2×2 shifted for structures and 3×3 shifted for energies, which are extrapolated from a Gaussian smearing of 0.2 eV. Each energy had a search for lower electronic states. rev-vdW-DF2's also tested for a magnet, and the other methods have spin only where it found one. Free molecules and solids were relaxed in rev-vdW-DF2 too, in cells and meshes of their own, and each method has one cutoff for them and the slab. Atoms count as bonded within 1.22 times the sum of their covalent radii plus 0.1 Å, and hollows of different stacking aren't told apart. Wavenumbers are with the slab held still, so by the reduced mass the stretch of a bond to one of its atoms is too low, by up to about half where that atom is much the lighter.", "search": "The learned potential PET-MAD relaxed 112 starts, which were made by docking it at random sites. It then tried 64 changes to the lowest. Another learned potential relaxed 144 more starts. DFT relaxed 5 of the proposed structures.", "known_errors": ["Against 9 binding energies of H, O and small molecules on Ru, Rh and Ir, derived from measurements, the mean absolute error was 0.33 eV (29% of the mean size) in rev-vdW-DF2, 0.49 (43%) in r²SCAN+rVV10, 0.33 (29%) in optB88-vdW and 0.29 (25%) in RPBE. In rev-vdW-DF2, all of them were too strong. RPBE's error is mostly that of NH₃ and two alkanes, which it binds too weakly or not at all. In rev-vdW-DF2, 7 differences between them of over 0.2 eV (0.61 on average) were 25% off, and 100% had the right sign. So rev-vdW-DF2 missed our pass mark (0.2 eV and 25%, with differences under 50% off and 85% right in sign). Trends between faces are barely tested. No measured case had a halogen, a precursor or a large ligand, or was on Mo or a compound.", "A random 75 early fragments were searched again, about three times as hard and from another seed. In rev-vdW-DF2 that found a state over 0.1 eV lower (3% of a mean formation energy) in 6 of them, by at most 0.8 eV. The larger ones among them had had about 50 to 65 starts on PET-MAD, where later ones have 112."], "first_starts_that_became_something_else_on_PET-MAD": {"SiHN(CH3)2* + H*": 7}, "formation_energy_eV": {"reaction": "2 CH4(g) + NH3(g) + SiH4(g) → SiH2N(CH3)2* + 3.5 H2(g)", "rev-vdW-DF2": -0.36, "r²SCAN+rVV10": -0.42, "optB88-vdW": -0.26, "RPBE": 1.34, "range": "1.76 eV, 296% of their mean size (0.16 eV without RPBE)", "signs": "differ, but only by RPBE's"}, "in_rev-vdW-DF2": {"bonded": "N to 1 Si; Si to 2 Ni and 1 Si; H to 1 Ni", "bonds_to_the_slab_Å": {"N5–Si(s)": [1.96], "Si10–Ni(s)": [2.32, 2.57], "Si10–Si(s)": [2.4], "H11–Ni(s)": [1.59]}, "own_bonds_Å": {"C1–N5": 1.5, "N5–C6": 1.49, "N5–Si10": 1.92, "Si10–H11": 1.7, "Si10–H12": 1.5}, "bader_charge_e": -0.22, "bader_charges_e": {"C1": 0.26, "N5": -1.49, "C6": 0.27, "Si10": 1.67}, "work_function_eV": {"clean": 5.01, "with_it": 4.17}, "d_band_centre_of_the_bonded_atoms_when_clean_eV": -1.77, "largest_move_of_a_slab_atom_Å": 0.24, "poses_and_their_eV_above_it_on_the_structures_mesh": [["N to 1 Si; Si to 2 Ni and 1 Si; H to 1 Ni", 0.0], ["N to 1 Si; Si to 1 Ni and 2 Si; H to 1 Ni", 0.02], ["N to 1 Si; Si to 1 Ni and 1 Si; H to 1 Ni", 0.04], ["N to 1 Si; Si to 1 Ni and 1 Si; H to 1 Ni", 0.21], ["N to 1 Si; Si to 2 Ni; H to 1 Ni", 0.47]], "structure_Å": "C1 0.00 0.00 2.61; H2 -1.06 -0.29 2.67; H3 0.08 0.97 2.10; H4 0.43 0.08 3.62; N5 0.75 -1.04 1.83; C6 0.62 -2.32 2.57; H7 1.18 -3.12 2.06; H8 -0.44 -2.62 2.62; H9 1.02 -2.20 3.59; Si10 2.55 -0.44 1.55; H11 3.21 -2.00 1.70; H12 2.92 -0.02 2.94; Si(s) 0.00 -1.12 0.02; Si(s) 2.11 1.41 0.07; Ni(s) 3.58 -1.98 0.15; Ni(s) 4.28 0.51 -0.10"}, "run_times": ["a search for a fragment's poses with the learned potential PET-MAD (92 atoms): 897 s on 16 vCPUs (Intel Xeon).", "relaxations with a learned potential, and not DFT (92 atoms): 34 s on one shared H100.", "rev-vdW-DF2 relaxation of a slab, 6 runs (80 to 92 atoms): 40 to 191 s each on 16 vCPUs (AMD EPYC, Intel Xeon).", "rev-vdW-DF2 single point on a slab, with a search for lower electronic states, 4 runs (80 to 92 atoms): 25 to 304 s each on 16 vCPUs (AMD EPYC, Intel Xeon).", "r²SCAN+rVV10 single point on a slab, with a search for lower electronic states, 2 runs (80 to 92 atoms): 241 to 243 s each on 16 vCPUs (Intel Xeon).", "optB88-vdW single point on a slab, with a search for lower electronic states, 2 runs (80 to 92 atoms): 48 to 50 s each on 16 vCPUs (AMD EPYC, Intel Xeon).", "RPBE single point on a slab, with a search for lower electronic states, 2 runs (80 to 92 atoms): 28 to 54 s each on 16 vCPUs (AMD EPYC).", "rev-vdW-DF2 force constants of an adsorbate by finite differences in the DFT code, 2 runs (92 atoms): 539 to 582 s each on 16 vCPUs (AMD EPYC)."]}